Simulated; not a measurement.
{"formula": "LiPt", "space_group": "P-6m2", "property": "Bader charges", "method": {"name": "r²SCAN, with Bader's analysis of the density", "program": "our DFT code", "known_error": "In our tests on over 100 crystals, our DFT code's and VASP's mean charges of an element differed by 0.01 e in the median, and by about 0.3 e at most, in perchlorates, where our DFT code's match a calculation with all the electrons."}, "notes": ["A Bader charge is not an oxidation state: in a salt it's usually smaller, and in an alloy it also counts how the atoms share the space.", "Our own script averages the atoms' charges, and gives any maximum of the density on a bond between two like atoms of a non-metal or metalloid to those atoms.", "Electrons between the atoms, as in an electride, count as an atom's unless the density has a maximum there.", "The values leave out spin–orbit coupling."], "values": {"mean_charges_e": {"Li": 0.86, "Pt": -0.86}, "mean_basin_volumes_Å3": {"Li": 3.2, "Pt": 24.0}}, "structure": {"cell": {"a": 2.74, "c": 4.181}, "sites": [["Li", "1a", 0, 0, 0], ["Pt", "1d", "1/3", "2/3", 0.5]], "relaxed_in": "r²SCAN", "starting_structure": "a measured one from the Crystallography Open Database"}, "ground_state": {"method": "r²SCAN", "program": "our DFT code", "energy_above_hull_meV_per_atom": 0, "magnetic_order": "none"}, "run_times": {"this_property": ["Our DFT code, r²SCAN single point with Bader charges (2 atoms, 9,216 k-points): 7 s on 4 vCPUs (AMD EPYC)."]}}